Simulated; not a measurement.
{"formula": "Cs3Cr2O8H", "space_group": "C2/c", "property": "Bader charges", "method": {"name": "r²SCAN, with Bader's analysis of the density", "program": "our DFT code", "known_error": "In our tests on over 100 crystals, our DFT code's and VASP's mean charges of an element differed by 0.01 e in the median, and by about 0.3 e at most, in perchlorates, where our DFT code's match a calculation with all the electrons."}, "notes": ["Sites are numbered by element in the order of the structure's list, and are given only where an element's atoms differ by 0.05 e or more.", "A Bader charge is not an oxidation state: in a salt it's usually smaller, and in an alloy it also counts how the atoms share the space.", "Our own script averages the atoms' charges, and gives any maximum of the density on a bond between two like atoms of a non-metal or metalloid to those atoms.", "The remaining notes are on the crystal's structure and ground state.", "In a chromate or an alkali metal's vanadate, the gap in r²SCAN can be too wide, as four were by 15 to 23% in our tests."], "values": {"mean_charges_e": {"Cs": 0.91, "Cr": 2.17, "O": -0.96, "H": 0.63}, "charges_of_unlike_sites_e": {"O1": -1.08, "O2": -0.92, "O3": -0.93, "O4": -0.92}, "mean_basin_volumes_Å3": {"Cs": 34.8, "Cr": 7.3, "O": 18.2, "H": 1.2}}, "structure": {"cell": {"a": 16.165, "b": 6.316, "c": 10.743, "beta": 102.3}, "sites": [["Cs", "4e", 0, 0.2383, 0.25], ["Cs", "8f", 0.1887, 0.2715, 0.6503], ["Cr", "8f", 0.1151, 0.222, 0.9643], ["O", "8f", 0.0097, 0.1649, 0.9482], ["O", "8f", 0.1273, 0.4441, 0.8947], ["O", "8f", 0.1564, 0.2358, 0.1159], ["O", "8f", 0.1577, 0.0287, 0.9004], ["H", "4a", 0, 0, 0]], "relaxed_in": "r²SCAN", "starting_structure": "a calculated one from the Open Quantum Materials Database"}, "ground_state": {"method": "r²SCAN", "program": "our DFT code", "energy_above_hull_meV_per_atom": 3, "magnetic_order": "none"}, "run_times": {"this_property": ["Our DFT code, r²SCAN single point with Bader charges (28 atoms, 72 k-points): 21 s on 16 vCPUs (Intel Xeon)."]}}